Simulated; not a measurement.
{"material": "amorphous SiO₂/largely crystalline HfO₂ with an oxide layer of 50% Ba and 50% Rb", "family": "dipole layers between amorphous silica and largely crystalline hafnia", "design": {"dopant": "Ba", "codopant": "Rb", "share": 50}, "added_cations_1e14_per_cm2": {"Ba": 3.63, "Rb": 3.63}, "method": "Learned potentials made this structure. NEP89 quenched the two films, and PET-MAD relaxed them, and then, with every mass set to 25 u, melted the middle of the stack at 5000 K, held it at 3200 K for 4.5 ps, cooled it to 1400 K in 9 ps and then to 100 K, and relaxed it. r²SCAN at 500 eV (PAW, Γ point, dipole correction) then relaxed it for up to 12 steps, towards 0.12 eV/Å. Atoms tagged 0 stayed where the potentials put them, and those tagged 2 moved as one body. The undoped stacks' and crystalline oxides' values were calculated beforehand in the DFT code, with the same PAW files. A threshold shift is the vacuum step of a blank, which is the same stack with a layer of HfO₂, less this stack's.", "check_against_measurements": "This method missed its check: for six elements, differences between mean shifts were 0.32 V off, where 0.25 was allowed and predicting no change gives 0.44. That supports a large change's direction, and not its size. The other quantities are unchecked. No measured shift was compared for Ba. No measured shift was compared for Rb.", "limits": "There is no silicon channel, gate metal or fixed charge, and the layer was put at the interface by hand. The potentials have no explicit long-range electrostatics. PET-MAD's energies favour large dipoles more than r²SCAN's do, so it probably exaggerates differences between layers. The slab's free faces can set its gap. The melt's height is fixed by an assumed volume for each oxide, which the added thickness mostly repeats.", "note": "This is one small glass. Its step scatters from glass to glass by 0.6 to 1.2 V, depending on the layer, so only the mean of many is a prediction. A state's shares are as the DFT code divides it among the atoms, and another division would give other shares.", "zero_of_the_shifts": "The blank only adds HfO₂ to HfO₂, which should shift nothing, yet its vacuum step lies 0.26 ± 0.05 V from that of the stack with no layer, for an unknown cause. So the zero of these shifts is unsure by about that much, and those from the blank were mostly more negative than the measured ones.", "threshold_shift_of_all_cells_V": {"mean": -1.64, "standard_error": 0.106, "cells": 126, "mean_from_the_stack_with_no_layer": -1.378}, "r2SCAN": {"vacuum_step_hafnia_less_silica_eV": 1.631, "slab_gap_eV": 2.511, "highest_filled_state_shares": {"Si": 0.0, "O": 0.93, "Hf": 0.04, "Rb": 0.01, "Ba": 0.01}, "lowest_empty_state_shares": {"Si": 0.3, "O": 0.66, "Hf": 0.0, "Rb": 0.04, "Ba": 0.0}, "threshold_shift_V": -3.606, "largest_force_left_eV_per_angstrom": 0.389, "dopants": {"Ba": {"effective_coordination_number": 4.22, "oxygen_bond_angstrom": 2.572, "share_of_its_oxygens_on_Si": 0.36, "share_of_its_oxygens_on_Hf": 0.71}, "Rb": {"effective_coordination_number": 5.9, "oxygen_bond_angstrom": 2.897, "share_of_its_oxygens_on_Si": 0.79, "share_of_its_oxygens_on_Hf": 0.21}}, "Si_O_Si_bridges": 47, "oxygens_on_one_Si": 4, "O_O_bonds": 0}, "structure_from_the_learned_potentials": {"cell_angstrom": [10.5, 10.5, 30.0], "elements": "Si Si O O O Si O Si Si O O Si O O Si O O O O O O Si O O Si Si Si Si O O O Si O O O O Si O Si O O O O O Si O O O Si O O Si O Si O O Si O O O Si O Si O O O O O Si O Si O O O O Hf O Hf O Hf O O Hf O Hf Hf O O Hf O O O Hf O Hf O Hf O O O Hf O Hf O Hf Hf O Hf O O O O O O O O O O O O Hf O O O O Hf Hf O O Hf O O O Hf Hf Hf O Hf O O Hf O O O O O Rb Ba O O Rb Rb Ba Ba Ba O Rb O", "tags": "01101100010001111011011010111101100111011111110010010011101000001100010021211111222212222112121221111122111221211121212122121212122221222111221111111111111111", "positions_angstrom": [[5.265, 9.789, 6.466], [7.487, 5.792, 9.427], [1.895, 5.576, 13.957], [4.364, 3.748, 6.871], [8.529, 5.247, 10.499], [1.963, 4.099, 14.702], [2.082, 4.79, 7.522], [4.171, 7.804, 8.479], [0.012, 1.104, 7.193], [4.25, 9.719, 11.899], [4.382, 6.175, 8.199], [0.307, 8.926, 6.201], [2.952, 1.602, 7.676], [0.103, 1.676, 12.105], [9.878, 7.983, 11.579], [2.189, 3.43, 11.945], [7.108, 5.464, 12.648], [5.263, 8.869, 7.844], [7.542, 3.022, 13.636], [10.204, 9.624, 11.745], [6.665, 4.502, 8.992], [4.16, 8.108, 11.723], [1.734, 2.905, 9.397], [0.81, 10.486, 6.305], [0.306, 0.193, 12.811], [8.231, 9.89, 6.438], [1.741, 7.182, 13.637], [6.96, 6.87, 11.914], [3.207, 3.242, 14.142], [0.195, 6.665, 10.769], [0.596, 0.721, 8.691], [6.66, 3.874, 12.673], [1.992, 4.312, 16.278], [3.448, 6.298, 5.83], [4.139, 8.991, 5.54], [8.305, 7.729, 12.239], [3.201, 0.45, 11.791], [6.68, 3.136, 11.152], [2.056, 1.378, 9.009], [2.918, 7.48, 12.496], [9.166, 8.378, 9.999], [0.278, 7.586, 13.044], [6.616, 6.844, 10.301], [5.1, 4.055, 13.055], [10.126, 5.202, 10.475], [4.106, 1.701, 12.22], [1.498, 8.148, 5.41], [10.365, 4.466, 8.998], [0.708, 3.134, 12.497], [6.758, 9.815, 5.78], [2.825, 8.132, 7.621], [5.633, 3.553, 9.952], [8.307, 6.558, 8.291], [2.994, 7.885, 6.013], [4.085, 7.958, 10.084], [2.747, 0.564, 10.211], [3.768, 3.317, 12.43], [8.932, 0.849, 6.83], [10.158, 0.165, 14.261], [9.318, 9.075, 5.512], [3.603, 5.219, 7.091], [0.397, 2.699, 7.083], [4.455, 2.186, 7.478], [5.073, 0.924, 6.641], [4.283, 3.935, 10.715], [10.31, 4.161, 11.671], [5.297, 2.321, 8.877], [10.45, 8.149, 7.62], [1.056, 3.74, 8.191], [5.589, 7.646, 12.4], [9.045, 8.014, 8.449], [8.076, 9.159, 7.871], [2.118, 5.705, 24.53], [8.875, 1.769, 20.102], [9.113, 5.705, 24.526], [2.141, 8.536, 19.464], [0.516, 9.904, 18.912], [3.899, 5.942, 20.438], [9.174, 3.784, 17.154], [7.338, 0.469, 20.483], [9.106, 2.896, 24.586], [2.112, 0.455, 24.536], [0.364, 1.747, 24.164], [0.368, 0.493, 22.58], [9.308, 3.501, 19.071], [9.12, 9.584, 23.066], [9.118, 0.456, 24.538], [0.364, 3.219, 22.778], [3.865, 6.995, 24.162], [2.028, 7.863, 15.073], [0.524, 7.379, 18.877], [5.615, 8.145, 24.589], [7.335, 5.936, 20.412], [5.611, 0.454, 24.522], [5.61, 8.476, 18.836], [7.373, 0.488, 22.58], [2.116, 4.332, 23.059], [2.177, 4.56, 20.911], [9.373, 8.436, 17.026], [7.422, 7.246, 18.789], [5.54, 3.329, 18.954], [9.147, 9.83, 20.867], [9.111, 4.33, 23.06], [7.351, 5.741, 22.58], [0.372, 6.041, 20.508], [3.905, 0.71, 20.389], [3.794, 9.826, 18.919], [5.608, 4.335, 23.063], [2.118, 2.897, 24.587], [9.125, 7.083, 20.578], [2.115, 8.147, 24.588], [2.124, 9.873, 20.964], [5.475, 8.168, 16.952], [7.327, 9.825, 18.837], [7.37, 8.465, 22.777], [5.796, 1.792, 20.259], [5.611, 5.703, 24.541], [2.117, 1.848, 20.73], [3.853, 0.486, 22.575], [6.115, 2.703, 17.244], [5.616, 9.576, 23.059], [5.608, 2.895, 24.587], [0.494, 2.18, 18.845], [3.866, 8.462, 22.769], [5.529, 4.601, 20.922], [3.86, 1.746, 24.156], [2.146, 3.303, 19.302], [3.862, 3.209, 22.761], [5.575, 9.838, 20.917], [7.365, 6.994, 24.164], [0.368, 8.465, 22.767], [0.37, 5.742, 22.575], [7.358, 3.215, 22.768], [0.328, 0.749, 20.372], [0.368, 6.999, 24.158], [2.117, 9.583, 23.061], [3.87, 5.738, 22.578], [9.062, 8.494, 18.983], [7.361, 4.377, 19.122], [5.584, 7.092, 20.449], [7.361, 1.749, 24.158], [9.12, 8.145, 24.59], [3.726, 2.104, 18.817], [3.632, 7.29, 18.794], [2.144, 7.12, 20.886], [3.88, 4.641, 18.811], [8.898, 2.094, 10.054], [10.373, 5.896, 16.647], [9.226, 4.582, 20.911], [0.5, 4.729, 18.96], [4.133, 1.369, 16.117], [6.682, 9.923, 10.329], [0.801, 9.762, 16.251], [8.226, 2.116, 15.721], [3.971, 6.244, 16.428], [0.589, 3.358, 14.111], [7.461, 8.442, 15.104], [1.971, 0.096, 12.788]]}, "structure_after_r2SCAN": {"cell_angstrom": [10.5, 10.5, 30.0], "elements": "Si Si O O O Si O Si Si O O Si O O Si O O O O O O Si O O Si Si Si Si O O O Si O O O O Si O Si O O O O O Si O O O Si O O Si O Si O O Si O O O Si O Si O O O O O Si O Si O O O O Hf O Hf O Hf O O Hf O Hf Hf O O Hf O O O Hf O Hf O Hf O O O Hf O Hf O Hf Hf O Hf O O O O O O O O O O O O Hf O O O O Hf Hf O O Hf O O O Hf Hf Hf O Hf O O Hf O O O O O Rb Ba O O Rb Rb Ba Ba Ba O Rb O", "tags": "01101100010001111011011010111101100111011111110010010011101000001100010021211111222212222112121221111122111221211121212122121212122221222111221111111111111111", "positions_angstrom": [[5.265, 9.789, 6.466], [7.525, 5.765, 9.44], [1.729, 5.686, 13.994], [4.364, 3.748, 6.871], [8.576, 5.195, 10.499], [2.064, 4.234, 14.72], [2.082, 4.79, 7.522], [4.171, 7.804, 8.479], [0.012, 1.104, 7.193], [4.248, 9.66, 11.897], [4.382, 6.175, 8.199], [0.307, 8.926, 6.201], [2.952, 1.602, 7.676], [0.318, 1.741, 11.92], [9.891, 8.024, 11.511], [2.394, 3.408, 11.911], [7.084, 5.359, 12.575], [5.263, 8.869, 7.844], [8.142, 2.927, 13.28], [10.181, 9.69, 11.616], [6.665, 4.502, 8.992], [4.216, 8.057, 11.696], [1.755, 2.911, 9.386], [0.81, 10.486, 6.305], [0.317, 0.264, 12.654], [8.231, 9.89, 6.438], [1.784, 7.251, 13.508], [7.001, 6.805, 11.922], [3.418, 3.604, 14.098], [0.196, 6.727, 10.649], [0.596, 0.721, 8.691], [6.977, 3.683, 12.574], [2.178, 4.391, 16.287], [3.448, 6.298, 5.83], [4.139, 8.991, 5.54], [8.35, 7.668, 12.222], [3.211, 0.404, 11.783], [6.832, 2.979, 11.027], [2.056, 1.378, 9.009], [2.972, 7.326, 12.356], [9.117, 8.399, 9.984], [0.334, 7.673, 12.911], [6.659, 6.813, 10.309], [5.497, 3.513, 13.154], [10.18, 5.227, 10.471], [4.113, 1.621, 12.274], [1.498, 8.148, 5.41], [10.365, 4.466, 8.998], [0.91, 3.168, 12.447], [6.758, 9.815, 5.78], [2.825, 8.132, 7.621], [5.725, 3.513, 9.964], [8.307, 6.558, 8.291], [2.994, 7.885, 6.013], [4.14, 7.957, 10.064], [2.769, 0.558, 10.196], [3.97, 3.288, 12.487], [8.932, 0.849, 6.83], [10.124, 0.32, 14.056], [9.318, 9.075, 5.512], [3.603, 5.219, 7.091], [0.397, 2.699, 7.083], [4.455, 2.186, 7.478], [5.073, 0.924, 6.641], [4.494, 3.993, 10.866], [10.522, 4.27, 11.688], [5.297, 2.321, 8.877], [10.45, 8.149, 7.62], [1.056, 3.74, 8.191], [5.636, 7.61, 12.396], [9.045, 8.014, 8.449], [8.076, 9.159, 7.871], [2.404, 6.424, 23.93], [9.112, 2.51, 19.524], [9.4, 6.424, 23.926], [2.439, 9.244, 18.936], [0.78, 10.624, 18.361], [4.185, 6.624, 19.856], [9.391, 4.438, 16.56], [7.595, 1.216, 19.902], [9.393, 3.614, 23.986], [2.398, 1.173, 23.936], [0.651, 2.465, 23.564], [0.655, 1.212, 21.98], [9.541, 4.234, 18.503], [9.406, 10.303, 22.466], [9.404, 1.175, 23.938], [0.65, 3.938, 22.178], [4.152, 7.713, 23.562], [2.178, 8.073, 14.82], [0.85, 8.106, 18.292], [5.901, 8.863, 23.989], [7.625, 6.677, 19.835], [5.897, 1.173, 23.922], [5.905, 9.224, 18.347], [7.659, 1.206, 21.98], [2.402, 5.051, 22.459], [2.46, 5.274, 20.219], [9.68, 9.176, 16.51], [7.688, 8.015, 18.216], [5.842, 4.012, 18.448], [9.405, 10.562, 20.274], [9.397, 5.049, 22.46], [7.638, 6.46, 21.98], [0.679, 6.749, 19.919], [4.138, 1.462, 19.805], [4.039, 10.572, 18.329], [5.895, 5.053, 22.463], [2.404, 3.616, 23.987], [9.43, 7.809, 19.972], [2.402, 8.866, 23.988], [2.404, 10.616, 20.384], [5.669, 9.0, 16.411], [7.624, 10.595, 18.223], [7.656, 9.184, 22.177], [6.032, 2.523, 19.799], [5.897, 6.421, 23.941], [2.365, 2.579, 20.039], [4.14, 1.204, 21.975], [6.582, 3.137, 16.906], [5.902, 10.295, 22.459], [5.894, 3.614, 23.987], [0.691, 2.891, 18.239], [4.153, 9.18, 22.169], [5.818, 5.305, 20.33], [4.147, 2.464, 23.556], [2.394, 4.03, 18.52], [4.149, 3.928, 22.162], [5.862, 10.523, 20.273], [7.651, 7.713, 23.564], [0.655, 9.184, 22.167], [0.656, 6.461, 21.975], [7.644, 3.934, 22.168], [0.596, 1.499, 19.79], [0.654, 7.717, 23.558], [2.403, 10.302, 22.461], [4.156, 6.457, 21.978], [9.357, 9.255, 18.468], [7.624, 5.165, 18.506], [5.875, 7.807, 19.902], [7.647, 2.467, 23.558], [9.407, 8.864, 23.99], [4.039, 2.84, 18.228], [3.949, 8.021, 18.269], [2.439, 7.838, 20.337], [4.244, 5.383, 18.166], [9.034, 2.084, 10.062], [10.444, 6.631, 16.153], [9.486, 5.315, 20.324], [0.693, 5.47, 18.353], [4.712, 1.611, 15.827], [6.736, 10.007, 10.455], [1.253, 10.298, 15.85], [8.656, 2.346, 15.648], [4.365, 6.925, 16.04], [0.842, 3.27, 14.081], [7.757, 9.269, 14.74], [1.967, 0.016, 12.744]]}, "run_times": ["melt and quench of 2 cells with the learned potential PET-MAD, 64 runs (158 atoms): 2,030 to 7,822 s each on 4 vCPUs (AMD EPYC, Intel Xeon).", "r²SCAN relaxation, 126 runs (158 atoms): 132 to 1,208 s each on 16 vCPUs (AMD EPYC, Intel Xeon).", "HSE06 single point, 4 runs (158 atoms): 403 to 913 s each on 16 vCPUs (AMD EPYC, Intel Xeon)."]}